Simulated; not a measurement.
{"formula": "Ta3WSe8", "space_group": "Cm", "property": "one free layer's structure and bands, and the energy to peel it off the crystal", "method": {"name": "r²SCAN+rVV10", "program": "dft", "known_error": "Layers with moments or a Hubbard U are all but untested against measurement, and in our tests of r²SCAN+rVV10 on others its exfoliation energies lay within the wide scatter of measurements for three crystals and 35% under the one measurement for a fourth, and of gapless layers only graphene has been compared, whose work function it put 0.3 eV too low."}, "notes": ["The layer's values leave out spin–orbit coupling.", "The free layer keeps the order of spins that it has within the crystal, and no other was tried.", "r²SCAN can give a metal moments that the real one lacks, so the layer's may be false, and so may the bands that it has with them.", "The shortest contact between the crystal's layers is Se–Se.", "The layer was relaxed with about 14 Å of vacuum between its images, keeping its symmetry, and wasn't tested for distortions or unstable vibrations. Its cell is converged to about 0.3% by its stress, with any steps made between relaxations in fixed cells.", "The space group and the ground state are the bulk crystal's, as are the sizes of the errors in the later notes, though their warnings about the method hold for the layer too."], "caution": "Some of these results are doubtful; see the notes after them.", "values": {"exfoliation_energy_meV_per_Å2": 23.4, "exfoliation_energy_meV_per_atom": 79, "layer_band_gap_eV": 0.0, "layer_states_at_fermi_level_per_eV_per_atom": 0.13, "layer_band_overlap_eV": 0.04, "layer_work_function_eV": 5.48, "layer_magnetic_order": "ferromagnetic", "layer_net_moment_μB_per_formula_unit": 0.97, "layer_thickness_between_outermost_nuclei_Å": 3.4, "layer_strain_when_freed_percent": 0.0, "layer_spacing_in_the_crystal_Å": 6.48, "shortest_contact_between_layers_Å": 3.64}, "structure": {"free_layer": {"layer_group_in_its_standard_setting": "pm2m", "cell": {"a": 3.414, "b": 11.817, "gamma": 90.0}, "columns": ["element", "x", "y", "height_Å", "moment_within_its_sphere_μB"], "atoms": [["Ta", 0.0, 0.0781, 0.0, 0.02], ["Ta", 0.0, 0.6011, 0.0, 0.25], ["Ta", 0.5, 0.3448, 0.0, 0.21], ["W", 0.5, 0.8459, 0.0, 0.01], ["Se", 0.0, 0.9202, -1.699, 0.0], ["Se", 0.5, 0.6814, -1.672, 0.01], ["Se", 0.0, 0.4297, -1.662, 0.0], ["Se", 0.5, 0.1749, -1.624, 0.0], ["Se", 0.5, 0.1749, 1.624, 0.0], ["Se", 0.0, 0.4297, 1.662, 0.0], ["Se", 0.5, 0.6814, 1.672, 0.01], ["Se", 0.0, 0.9202, 1.699, 0.0]], "relaxed_in": "r²SCAN+rVV10"}, "bulk_crystal": {"cell": {"a": 13.106, "b": 3.414, "c": 11.817, "beta": 98.62}, "sites": [["Ta", "2a", 0, 0, 0], ["Ta", "2a", 0.0018, 0, 0.4787], ["Ta", "2a", 0.5015, 0, 0.7346], ["W", "2a", 0.5006, 0, 0.2332], ["Se", "2a", 0.1309, 0, 0.1797], ["Se", "2a", 0.1299, 0, 0.6713], ["Se", "2a", 0.3727, 0, 0.3773], ["Se", "2a", 0.3747, 0, 0.8827], ["Se", "2a", 0.626, 0, 0.9255], ["Se", "2a", 0.6302, 0, 0.419], ["Se", "2a", 0.8694, 0, 0.1368], ["Se", "2a", 0.873, 0, 0.6282]], "relaxed_in": "r²SCAN+rVV10", "starting_structure": "a guess, made by putting other elements into another crystal's structure, and relaxing or resizing it with learned potentials"}}, "ground_state": {"method": "r²SCAN+rVV10", "program": "dft", "energy_above_hull_meV_per_atom": 4, "magnetic_order": "ferromagnetic", "kind_of_order_is_decided_in_this_method": false}, "notes_on_the_results": {"notes": ["The layer's bands overlap only slightly, and the method makes gaps too narrow, so the real layer may have one.", "The remaining notes are on the crystal's structure and ground state.", "The magnetic order is undecided, since the lowest states are too close to rank with confidence. DFT often gives a metal weak moments that the real one lacks, so this one's may not be real."]}, "run_times": {"this_property": ["r²SCAN+rVV10 single point, 9 runs (12 atoms, spin-polarised): from 23 s (80 k-points, cell with vacuum) to 2.6 min (880 k-points) on 16 vCPUs, summing to 15 min.", "r²SCAN+rVV10 relaxation in a fixed cell, 3 runs (12 atoms, 80 k-points, spin-polarised, cell with vacuum): from 49 s (4 steps) to 56 s (5 steps) on 16 vCPUs, summing to 2.6 min.", "r²SCAN+rVV10 single point with band energies, 3 runs (12 atoms, 80 k-points, spin-polarised, cell with vacuum): from 28 s (bands at 19 k-points) to 51 s (bands at 97 k-points) on 16 vCPUs (AMD EPYC), summing to 1.9 min.", "Together these used 5.1 vCPU-hours."]}}